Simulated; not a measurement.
{"formula": "Fe5Sn(PO4)6", "space_group": "R3", "property": "refractive index and optical absorption", "method": {"name": "r²SCAN+U by independent particles, moved to HSE06's gap, without excitons, local fields, phonons or spin–orbit coupling", "program": "dft", "known_error": "We have no test on magnets, and in our tests on 54 other crystals with direct gaps over 1.2 eV, it missed the refractive index measured below the gap by 3% on average."}, "notes": ["In a magnet one shift for all transitions is crude, and those within an ion's own shell, which colour many such crystals, are missing.", "Spin–orbit coupling, which is left out, narrows the band gap by an estimated 0.05 eV, and may move the onsets by as much.", "The onsets share the error of HSE06's gap. In our tests on 44 magnetic insulators of 3d metals, HSE06 missed the measured gap, mostly an edge of absorption, by 0.7 eV on average, and was usually too wide.", "Coordinates of k are in the reciprocal axes of the conventional cell.", "The remaining notes are on the crystal's structure and ground state.", "In our tests on oxides, the gap in r²SCAN with a U missed measured ones by 0.5 eV on average, and was about as often too wide as too narrow.", "r²SCAN+U can choose the wrong magnetic order, or give one to a crystal that really has none."], "caution": "Some of these results are doubtful; see the notes after them.", "structure": {"cell": {"a": 8.611, "c": 20.497}, "sites": [["Fe", "3a", 0, 0, 0], ["Fe", "3a", 0, 0, 0.1395], ["Fe", "3a", 0, 0, 0.3479], ["Fe", "3a", 0, 0, 0.4948], ["Fe", "3a", 0, 0, 0.6421], ["Sn", "3a", 0, 0, 0.8535], ["P", "9b", 0.0055, 0.7081, 0.2438], ["P", "9b", 0.0365, 0.366, 0.4128], ["O", "9b", 0.0026, 0.2053, 0.809], ["O", "9b", 0.0104, 0.8273, 0.9212], ["O", "9b", 0.0157, 0.1768, 0.4225], ["O", "9b", 0.0152, 0.8106, 0.3051], ["O", "9b", 0.1391, 0.6746, 0.8494], ["O", "9b", 0.1453, 0.4647, 0.3534], ["O", "9b", 0.1608, 0.4843, 0.7377], ["O", "9b", 0.172, 0.6836, 0.2342]], "relaxed_in": "r²SCAN+U (U = 2.5 eV on Fe)", "starting_structure": "a calculated one from the Materials Project"}, "values": {"refractive_index_at_long_wavelengths": 1.84, "electronic_permittivity": 3.37, "refractive_index_at_589_nm": 1.93, "refractive_index_at_589_nm_by_polarisation": {"across c": 1.91, "along c": 1.96}, "birefringence_at_long_wavelengths": 0.041, "birefringence_at_589_nm": 0.054, "abbe_number": null, "onset_of_direct_absorption_at_1_per_μm_eV": 1.29, "onset_above_band_gap_eV": 0.01, "onset_of_direct_absorption_at_10_per_μm_eV": 3.18, "direct_absorption_at_589_nm_per_μm": 0, "efficiency_of_an_ideal_solar_cell_0.5_μm_thick_by_direct_absorption_percent": 8.4}, "ground_state": {"method": "r²SCAN+U", "program": "dft", "energy_above_hull_meV_per_atom": 30, "magnetic_order": "ferrimagnetic"}, "notes_on_the_results": {"notes": ["Every transition is moved up by 0.49 eV, which makes the least direct gap 1.28 eV, as in HSE06. That is also its band gap.", "The transition across r²SCAN+U's least direct gap, at the zone-boundary point k = (0.5, 0, 0.5), is forbidden or nearly so: its Kane energy 2|p|²/m is under 0.01 eV. No transition at that point up to 3.0 eV higher has a mean Kane energy of 1 eV.", "Some polarisation reaches 1 per μm at 1.28 eV, but from 1.34 to 1.89 eV none does, and only at 2.48 eV do they all. By axis, it is first reached at 1.29 eV across c and 1.28 eV along c. In between, the strongest absorption falls back to 0.00 per μm, at 1.52 eV.", "Up to 8 eV, the mean ε₂, smoothed by 0.1 eV, has peaks of 0.57 at 2.6 eV, 1.9 at 3.9 eV, 1.9 at 4.7 eV and 1.1 at 6.0 eV.", "The mean index doesn't rise from 656 nm to 486, where it is 1.94 and 1.90, so it has no Abbe number.", "Sunlight (AM1.5G) offers 36.3 mA/cm² above the band gap of 1.28 eV, of which a film 500 nm thick on a mirror, with no reflection at its front, absorbs 9.6. With only the radiative loss of a perfect absorber with that gap, a film's efficiency would be 8.4%.", "The order of its spins splits polarisations that the given structure makes alike, so the spread of the onsets is unsure, and the birefringence may owe something to that order.", "A weaker band lies below the main absorption, and the onset at 1 per μm may be either's."]}, "run_times": {"this_property": ["HSE06 single point with band energies, 2 runs (36 atoms, 3×3×3 k-mesh, bands at 10 k-points, spin-polarised): 3.3 to 3.8 min each on 32 vCPUs (AMD EPYC).", "PBEsol+U single point, 2 runs (36 atoms, 8 k-points, spin-polarised): 32 to 46 s each on 4 vCPUs (AMD EPYC).", "PBEsol+U search for the lowest filling of the orbitals (36 atoms, 8 k-points, spin-polarised, light settings): 2.6 min on 4 vCPUs (AMD EPYC).", "r²SCAN+U single point with independent-particle optics (36 atoms, 108 k-points, 260 bands, k·p interpolation between the k-points, spin-polarised): 7.0 min on 16 vCPUs (AMD EPYC).", "r²SCAN+U single point with independent-particle optics (36 atoms, 108 k-points, 1 k-point for the optics, 70 empty bands, spin-polarised): 6.5 min on 16 vCPUs (AMD EPYC).", "Together these used 7.6 vCPU-hours."]}}